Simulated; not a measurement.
{"formula": "CaMgZn", "space_group": "P-62m", "property": "optical response and colour of a metal", "method": {"name": "r²SCAN", "program": "dft", "known_error": "In our tests on 21 metals, its reflectance near 633 nm missed the measured one by 4 percentage points in the median, but by 19 to 28 in copper, TiN and AuAl₂, and in an earlier test by 38 in VN."}, "notes": ["The spectrum is that of independent particles, without local fields or spin–orbit coupling. The free electrons' damping isn't calculated, but taken as 0.1 eV. The transitions between bands are smeared by 0.1 eV, and their lifetimes, which would smooth peaks and dips, are left out.", "A reflectance is a flat surface's at normal incidence, and the colour is that of its mirror reflection in daylight. They and ε are means over polarisations. The film is free-standing and has that mean ε, and the sunlight is AM1.5G. The sphere is far smaller than the wavelength, and a value for a range is a mean over photon energy. The dip is the lowest clear local minimum from 390 to 750 nm, and its place is only rough.", "The lowest plasmon is taken as the first energy at which ε₁ rises through zero with an ε₂ under 2, or under 5 if that zero is sharp. The strongest peak of energy loss can lie far higher. Over 8 eV ε₁ often grazes zero, so the plasmon can be many eV wide, and another zero could have counted. Its energy hasn't been tested against measurement."], "structure": {"cell": {"a": 7.73, "c": 4.247}, "sites": [["Ca", "3f", 0.4123, 0, 0], ["Mg", "3g", 0.7575, 0, 0.5], ["Zn", "1a", 0, 0, 0], ["Zn", "2d", "1/3", "2/3", 0.5]], "relaxed_in": "r²SCAN", "starting_structure": "a calculated one from the Open Quantum Materials Database"}, "values": {"unscreened_plasma_energy_of_free_electrons_eV": 5.06, "least_unscreened_plasma_energy_over_polarisations_eV": 4.79, "polarisation_of_plasmon_and_onset": "along c", "lowest_plasmon_eV": 10.79, "interband_onset_eV": null, "reflectance_percent": {"450 nm": 72, "550 nm": 69, "633 nm": 66, "650 nm": 67}, "permittivity_at_633_nm": {"ε1": -10, "ε2": 13}, "dip_in_reflectance": {"wavelength_nm": 610, "reflectance_percent": 65}, "interband_ε2": {"0.5 eV": 62, "0.75 eV": 33, "1 eV": 20, "1.25 eV": 17, "1.5 eV": 18, "2 eV": 13, "3 eV": 4.8, "5 eV": 3.0}, "plasmonic_quality_−ε1/ε2_at_633_nm": 0.79, "colour_CIELAB": {"L*": 86, "a*": -1, "b*": -3, "C*": 3}, "sunlight_absorbed_by_an_opaque_piece_percent": 25, "daylight_through_a_10_nm_film_percent": 31, "width_of_hyperbolic_range_eV": 0.0, "absorption_of_a_small_sphere_in_water_um2_per_um3": {"400 to 700 nm": 22, "700 to 1350 nm": 4.4}, "mean_interband_ε2_from_800_to_2500_nm": 26}, "ground_state": {"method": "r²SCAN", "program": "dft", "energy_above_hull_meV_per_atom": 18, "magnetic_order": "none"}, "notes_on_the_results": {"notes": ["The free electrons' plasma energy is 5.06 eV (4.8 across c and 5.6 along c). The plasmon is given for light polarised along c, where the crystal conducts best. With the transitions between bands, the lowest plasmon lies at 10.79 eV, where that polarisation's ε₁ rises through zero and ε₂, with the free electrons' part, is 0.24.", "Up to 8 eV, the mean ε₂ of the transitions between bands has a local peak of 3.0 at 5.0 eV. For light polarised along c, the ε₂ of the transitions between bands is already over 1 at 0.3 eV, the lowest energy that is looked at, so no onset is given. A clear window, in which it stays under 1 just above the plasmon, is looked for only where the plasmon lies under 5 eV.", "At 633 nm, depending on the polarisation, it reflects 67% across c and 65% along c, a contrast of 2 points.", "Between 0.5 and 5 eV, a small sphere of it in water absorbs with its most prominent peak at 3.73 eV, where its cross-section for each volume is 169 μm² per μm³ and ε is −3.7 + 2.2i for the polarisation that absorbs most. The sphere's plasmon needs ε₁ near −3.5 and a small ε₂."]}, "run_times": {"this_property": ["r²SCAN single point with independent-particle optics (9 atoms, 360 k-points, 128 bands, k·p interpolation between the k-points): 2.9 min on 4 vCPUs (Intel Xeon)."]}}